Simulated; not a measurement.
{"formula": "SrAgGa2", "space_group": "Cmcm", "property": "plasma frequency and Fermi velocity", "method": {"name": "r²SCAN", "program": "The DFT code and BoltzTraP2 26.3.1", "known_error": "In our tests on 28 metals, its plasma frequencies missed the measured ones by 13% in the median and were mostly too high, most of all in the magnets Fe and FeSn, at 1.7 and 2.6 times the measured."}, "notes": ["BoltzTraP2 interpolated the bands from 548 irreducible k-points. The sums over the Fermi surface are at 300 K, without spin–orbit coupling. The plasma frequency is Drude's, unscreened. All electrons are taken to have one mean free path λ, which isn't calculated. Correlations that make electrons heavier are left out."], "structure": {"cell": {"a": 4.743, "b": 10.693, "c": 6.933}, "sites": [["Sr", "4c", 0, 0.1001, 0.25], ["Ag", "4c", 0, 0.8022, 0.25], ["Ga", "8f", 0, 0.3833, 0.0648]], "relaxed_in": "r²SCAN", "starting_structure": "a calculated one from the Alexandria database"}, "values": {"plasma_frequency_eV": 4.18, "rms_fermi_velocity_1e5_m_per_s": 6.5, "resistivity_times_mean_free_path_1e-16_ohm_m2": 19.3, "lowest_plasma_frequency_eV": 3.92, "highest_plasma_frequency_eV": 4.62, "resistivity_times_mean_free_path_along_best_axis_1e-16_ohm_m2": 16.1, "resistivity_times_mean_free_path_along_worst_axis_1e-16_ohm_m2": 22.0}, "ground_state": {"method": "r²SCAN", "program": "dft", "energy_above_hull_meV_per_atom": 72, "magnetic_order": "none"}, "notes_on_the_results": {"notes": ["The plasma frequency is 4.62 eV along b, 3.97 along a and 3.92 along c, with a root mean square of 4.18. On their own k-mesh, these sums have 0.35 states per eV and atom at the Fermi level.", "The resistivity times λ is 16.1 × 10⁻¹⁶ Ω m² along b, 21.1 along a and 22.0 along c, with a harmonic mean of 19.3."]}, "run_times": {"this_property": ["r²SCAN single point with band energies (8 atoms, 240 k-points, bands at 90 k-points): 28 s on 4 vCPUs (AMD EPYC).", "r²SCAN single point with band energies, 4 runs (8 atoms, 240 k-points): from 12 s (bands at 228 k-points) to 23 s (bands at 320 k-points) on 16 vCPUs (AMD EPYC), summing to 64 s.", "BoltzTraP2, band interpolation and Boltzmann transport, 3 runs (8 atoms): from 7 s (5 bands, 90 irreducible k-points) to 12 s (6 bands, 228 irreducible k-points) on 4 vCPUs (AMD EPYC), summing to 30 s.", "Together these used 21 vCPU-minutes."]}}